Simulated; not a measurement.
{"material": "amorphous Co₄₅Fe₂₉P₁₇B₉", "nominal_atomic_percent": {"B": 9.0, "Co": 45.0, "Fe": 29.0, "P": 17.0}, "how_its_cells_were_made": "The learned potential PET-OMat-S 1.0 cooled 4 melts of about 100 atoms (starting temperature 2400 to 2700 K) at 65 to 74 K/ps, with its pressure corrected to DFT's, to 45% of their starting temperature, and then to 300 K in a few ps. VASP, in r²SCAN at one k-point, with collinear spin from a ferromagnetic start, then relaxed each glass's atoms and volume at 0 K. So fast a quench leaves more disorder than a real glass has, and the composition may really crystallise or unmix.", "cell": "Number 1 of 4. One cell's values scatter about the glass's.", "atoms_in_the_cell": {"B": 9, "Co": 44, "Fe": 29, "P": 17}, "structure": {"method": "A learned potential's quench, relaxed in r²SCAN by VASP.", "cubic_cell_side_angstrom": 10.204, "positions_angstrom": {"B": [[7.91, 7.5, 7.24], [9.34, 8.63, 7.27], [7.42, 0.23, 3.78], [5.68, 6.92, 2.28], [0.55, 2.34, 7.0], [4.34, 0.15, 0.33], [7.69, 5.95, 9.91], [0.74, 1.07, 5.66], [1.19, 9.15, 0.08]], "Co": [[4.48, 3.84, 0.1], [6.69, 3.6, 6.79], [2.83, 6.39, 4.03], [1.74, 0.87, 0.1], [3.71, 1.71, 9.04], [1.57, 8.87, 3.59], [5.99, 5.66, 0.72], [7.28, 5.87, 2.94], [0.86, 4.47, 7.19], [7.5, 6.53, 5.34], [4.11, 7.53, 8.09], [9.62, 0.13, 4.32], [2.04, 4.95, 10.2], [8.38, 9.65, 2.23], [9.65, 5.03, 9.66], [2.61, 0.26, 5.38], [4.26, 8.17, 2.97], [7.76, 9.32, 8.09], [3.17, 5.12, 7.96], [0.29, 0.17, 1.83], [7.4, 7.6, 1.21], [8.74, 4.05, 1.74], [6.71, 8.27, 3.66], [2.02, 6.84, 6.58], [5.57, 0.03, 4.71], [3.76, 5.95, 1.78], [6.54, 7.43, 9.02], [9.84, 2.9, 5.29], [0.52, 2.57, 1.35], [7.36, 9.62, 0.15], [7.59, 3.85, 4.22], [4.35, 10.0, 7.02], [9.74, 6.72, 6.54], [3.93, 2.08, 4.04], [9.01, 3.21, 7.7], [8.81, 1.92, 3.18], [3.97, 4.31, 5.29], [1.72, 0.8, 7.61], [0.96, 2.71, 9.02], [5.28, 6.39, 4.32], [0.08, 8.05, 1.38], [6.34, 1.91, 3.02], [2.32, 7.41, 10.19], [7.96, 5.58, 7.88]], "Fe": [[2.82, 9.55, 1.5], [3.83, 1.64, 1.71], [0.57, 9.07, 5.89], [5.64, 5.31, 8.22], [7.61, 1.63, 5.47], [5.94, 8.01, 6.54], [9.03, 7.49, 9.24], [0.82, 8.45, 8.4], [0.9, 5.46, 2.08], [4.89, 8.12, 0.5], [8.08, 1.54, 1.04], [5.09, 4.35, 3.05], [9.42, 5.47, 4.04], [9.68, 0.09, 9.64], [2.14, 2.65, 5.51], [9.13, 7.88, 3.6], [3.05, 9.47, 9.23], [7.56, 1.49, 8.62], [5.55, 9.83, 8.96], [3.77, 8.31, 5.26], [9.38, 0.65, 7.04], [1.4, 1.41, 3.51], [5.84, 1.64, 0.24], [4.46, 2.1, 6.55], [2.6, 3.78, 2.87], [5.78, 9.96, 1.97], [1.39, 4.81, 4.89], [8.0, 9.07, 5.55], [7.25, 3.9, 9.56]], "P": [[3.59, 0.01, 3.49], [0.21, 3.54, 3.25], [4.17, 6.22, 6.27], [6.46, 0.25, 6.81], [2.62, 3.05, 7.59], [6.52, 3.55, 1.5], [1.05, 6.21, 8.6], [2.15, 7.39, 2.12], [5.71, 3.02, 4.87], [9.04, 6.21, 1.47], [0.82, 7.07, 4.73], [8.64, 4.64, 6.03], [2.51, 8.93, 7.09], [5.5, 2.85, 8.51], [9.22, 2.85, 9.9], [2.52, 2.94, 0.47], [4.08, 6.03, 9.81]]}}, "density": {"method": "The volume that VASP's r²SCAN gave after the learned potential's quench.", "known_error": "Against 31 measured amorphous metals it was 3% high on average, and its root-mean-square error in a change was 9%.", "g_per_cm3": 7.56}}